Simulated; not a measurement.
{"formula": "C14H14OSe", "space_group": "P-1", "property": "effective masses", "method": {"name": "r²SCAN+rVV10 without spin–orbit coupling or phonons, as the bare bands' conductivity masses, averaged over each edge's carriers at 300 K", "program": "The DFT code and BoltzTraP2 26.3.1"}, "notes": ["A carrier's mass is the harmonic mean over directions.", "The distance to the next band is the least at one k-point, among the states within 0.1 eV of the edge.", "Coordinates of k are in the reciprocal axes of the conventional cell.", "The remaining notes are on the crystal's structure and ground state.", "In a crystal of molecules, the gap in r²SCAN+rVV10 was typically 35 to 45% narrower than by G₀W₀ in our tests."], "structure": {"cell": {"a": 7.071, "b": 7.818, "c": 10.988, "alpha": 84.32, "beta": 72.65, "gamma": 85.31}, "sites": [["C", "2i", -0.0059, 0.3685, 0.3039], ["C", "2i", -0.0015, 0.683, 0.2359], ["C", "2i", 0.0696, 0.2203, 0.3604], ["C", "2i", 0.0747, 0.5275, 0.3017], ["C", "2i", 0.1715, 0.643, 0.7536], ["C", "2i", 0.2179, 0.2297, 0.419], ["C", "2i", 0.2244, 0.5347, 0.3607], ["C", "2i", 0.2309, 0.1226, 0.0315], ["C", "2i", 0.2801, 0.0046, 0.9386], ["C", "2i", 0.2939, 0.3872, 0.4193], ["C", "2i", 0.3174, 0.2808, 0.0048], ["C", "2i", 0.414, 0.0446, 0.8198], ["C", "2i", 0.451, 0.3226, 0.886], ["C", "2i", 0.5021, 0.7957, 0.2065], ["H", "2i", 0.0261, 0.3474, 0.8529], ["H", "2i", 0.0775, 0.9727, 0.3787], ["H", "2i", 0.1, 0.7867, 0.2138], ["H", "2i", 0.1212, 0.6201, 0.858], ["H", "2i", 0.1449, 0.2676, 0.7042], ["H", "2i", 0.1267, 0.0909, 0.1242], ["H", "2i", 0.2329, 0.7693, 0.73], ["H", "2i", 0.2148, 0.8803, 0.9589], ["H", "2i", 0.2699, 0.1148, 0.4661], ["H", "2i", 0.2902, 0.5454, 0.719], ["H", "2i", 0.28, 0.3727, 0.0773], ["H", "2i", 0.4071, 0.3946, 0.4665], ["H", "2i", 0.4538, 0.9514, 0.7481], ["H", "2i", 0.4843, 0.5528, 0.1351], ["O", "2i", 0.0088, 0.9317, 0.6427], ["Se", "2i", 0.3297, 0.747, 0.3766]], "relaxed_in": "r²SCAN+rVV10", "starting_structure": "a measured one from the Crystallography Open Database"}, "values": {"electron_mass_mₑ": 4.2, "electron_masses_by_direction_mₑ": {"at 14° from b": 2.0, "at 15° from the normal to the bc plane": 6.6, "at 8° from c": 16}, "electron_density_of_states_mass_mₑ": 7.0, "effective_density_of_conduction_states_at_300_K_per_cm3": 4.7e+20, "conduction_bottom_at": "zone-boundary point k = (0.5, 0.5, 0)", "distance_to_the_next_conduction_band_eV": 0.01, "hole_mass_mₑ": 4.8, "hole_masses_by_direction_mₑ": {"at 7° from [11−1]": 1.9, "at 14° from [1−1−1]": 17, "at 20° from [101]": 28}, "hole_density_of_states_mass_mₑ": 8.5, "effective_density_of_valence_states_at_300_K_per_cm3": 6.2e+20, "valence_top_at": "near k = (0.47, 0.31, 0.2)", "distance_to_the_next_valence_band_eV": 0.02}, "ground_state": {"method": "r²SCAN+rVV10", "program": "dft", "energy_above_hull_meV_per_atom": 158, "magnetic_order": "none"}, "notes_on_the_results": {"on_the_method": {"known_error": "We have no test on crystals of molecules or on bands as narrow as its electrons' and holes', whose masses depend strongly on the functional, and whose real carriers often hop as small polarons."}}, "run_times": {"this_property": ["r²SCAN+rVV10 single point with band energies, 6 runs (60 atoms, 18 k-points): from 24 s (bands at 1 k-point) to 72 s (bands at 320 k-points) on 16 vCPUs, summing to 4.7 min.", "BoltzTraP2, band interpolation and Boltzmann transport (60 atoms, 8 bands, 555 irreducible k-points): 6 s on 4 vCPUs (AMD EPYC).", "Together these used 76 vCPU-minutes."]}}